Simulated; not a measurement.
{"formula": "Pr2(C2O4)(HPO3)2·4H2O", "space_group": "P-1", "property": "effective masses", "method": {"name": "r²SCAN without spin–orbit coupling or phonons, as the bare bands' conductivity masses, averaged over each edge's carriers at 300 K", "program": "Our DFT code and BoltzTraP2 26.3.1"}, "notes": ["A carrier's mass is the harmonic mean over directions.", "The distance to the next band is the least at one k-point, among the states within 0.1 eV of the edge.", "A density-of-states mass gives the effective density of states at 300 K, and can lie under the conductivity mass where a band isn't parabolic.", "Real 4f levels, which are left out, can lie within the gap, and then take the place of a band edge.", "Values are capped at 50 mₑ. A heavier mass is only rough, and the interpolation's noise can make it far too light.", "Coordinates of k are in the reciprocal axes of the conventional cell.", "The remaining notes are on the crystal's structure and ground state.", "Pr is calculated as trivalent, with its 4f electrons held in the core, so their moment and levels are left out. Its PAW file is pslibrary's, regenerated with an added f projector that was set by agreement with VASP.", "Pr's filled 4f level can really lie above the anions' bands, and narrow the gap greatly.", "The gap in r²SCAN is usually too narrow, unless a real 4f level lies inside it."], "caution": "Some of these results are doubtful; see the notes after them.", "values": {"electron_mass_mₑ": 21, "electron_masses_by_direction_mₑ": {"along [011]": 8.4, "at 3° from the normal to the bc plane": 49, "at 5° from [01−1]": "over 50"}, "electron_density_of_states_mass_mₑ": 16, "effective_density_of_conduction_states_at_300_K_per_cm3": 1.6e+21, "conduction_bottom_at": "zone-boundary point k = (0, 0.5, −0.5)", "distance_to_the_next_conduction_band_eV": 2.0, "hole_mass_mₑ": 18, "hole_masses_by_direction_mₑ": {"at 5° from c": 7.0, "at 5° from the normal to the ac plane": "over 50", "normal to the bc plane": "over 50"}, "hole_density_of_states_mass_mₑ": 18, "effective_density_of_valence_states_at_300_K_per_cm3": 1.9e+21, "valence_top_at": "zone-boundary point k = (0.5, 0, 0)", "distance_to_the_next_valence_band_eV": 0.06}, "structure": {"cell": {"a": 6.701, "b": 7.092, "c": 7.646, "alpha": 109.89, "beta": 94.69, "gamma": 90.03}, "sites": [["Pr", "2i", 0.1325, 0.2251, 0.4363], ["H", "2i", 0.1765, 0.5188, 0.8357], ["H", "2i", 0.2885, 0.3344, 0.8706], ["H", "2i", 0.3849, 0.7144, 0.3036], ["H", "2i", 0.4413, 0.8382, 0.0603], ["H", "2i", 0.4709, 0.2383, 0.1308], ["C", "2i", 0.068, 0.9122, 0.0011], ["P", "2i", 0.3271, 0.7475, 0.483], ["O", "2i", 0.0605, 0.7621, 0.8541], ["O", "2i", 0.176, 0.9332, 0.1482], ["O", "2i", 0.1814, 0.5753, 0.4705], ["O", "2i", 0.2017, 0.9378, 0.5386], ["O", "2i", 0.2067, 0.3775, 0.7791], ["O", "2i", 0.4417, 0.2234, 1.0001], ["O", "2i", 0.4837, 0.2369, 0.3894]], "relaxed_in": "r²SCAN", "starting_structure": "a measured one from the Crystallography Open Database"}, "ground_state": {"method": "r²SCAN", "program": "our DFT code", "energy_above_hull_meV_per_atom": 118, "magnetic_order_without_4f_moments": "none"}, "notes_on_the_results": {"notes": ["The conduction band comes within 0.02 eV of its bottom at Γ too.", "Electrons, whose edge lies at the zone-boundary point k = (0, 0.5, −0.5): 8.44 mₑ along [011], 49.2 at 3° from the normal to the bc plane and 210 at 5° from [01−1], with a harmonic mean of 20.9. Their band comes within 0.02 eV of that edge at Γ, where the gap counts as direct. Their density-of-states mass, with all bands and valleys, is 15.9 mₑ. At the edge's own wavevector, the next band lies 2.06 eV higher. Among the states within 0.1 eV of the edge, that vertical distance falls to about 2.00 eV.", "The valence band comes within 0.02 eV of its top at Γ too.", "Holes, whose edge lies at the zone-boundary point k = (0.5, 0, 0): 6.99 mₑ at 5° from c, 54 at 5° from the normal to the ac plane and 480 normal to the bc plane, with a harmonic mean of 18.3. Their band comes within 0.02 eV of that edge at Γ, where the gap counts as direct. Their density-of-states mass, with all bands and valleys, is 17.8 mₑ. At the edge's own wavevector, the next band lies 0.28 eV lower. Among the states within 0.1 eV of the edge, that vertical distance falls to about 0.06 eV."], "on_the_method": {"known_error": "We have no test on bands as narrow as its electrons' and holes', whose masses depend strongly on the functional, and whose real carriers often hop as small polarons."}}, "run_times": {"this_property": ["Our DFT code, r²SCAN single point with band energies, 5 runs (30 atoms, 36 k-points): from 9 s (bands at 1 k-point) to 26 s (bands at 320 k-points) on 16 vCPUs (AMD EPYC), summing to 93 s.", "BoltzTraP2, band interpolation and Boltzmann transport (30 atoms, 5 bands, 342 irreducible k-points): 4 s on 4 vCPUs (AMD EPYC).", "Together these used 25 vCPU-minutes."]}}